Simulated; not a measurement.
{"formula": "C15H19AuClN3O", "space_group": "P-1", "property": "orbital make-up of the electronic states", "method": {"name": "r²SCAN+rVV10, with Löwdin's projections of the states", "program": "our DFT code", "known_error": "In our tests on 61 crystals, our DFT code and VASP agreed within 0.05 eV on a centre and 1 point on a share nine times in ten, but another choice of orbitals often changes a share by 10 to 60% of itself, and typically moves a centre by 0.1 eV, or by 0.3 for an early metal's d and 0.7 for a metal's p."}, "notes": ["Our DFT code projects the states on free atoms' orbitals, made orthogonal by Löwdin's method, and our own script averages over energy, so counts and shares are approximate.", "A shell's centre is the mean energy of the middle 80% of its filled states, over all its element's atoms, and its marks are the means around their 10% and 90% points. Its count includes its share of the bonds, so a formally empty shell has one too.", "Energies are from the valence-band top, and states are counted down to −12 eV. A shell may have gaps between its marks, so its centre is a mean and needn't be a level. Weight in a distant band can pull a mark far out, and the centre too.", "The shares of the highest filled and the lowest empty state are means over any states that are degenerate with them. Those within 0.3 eV can differ, since a flatter band nearby can outweigh that state.", "The rest of the states lies in shells that aren't named, such as most elements' outer s, or in no orbital, as between the atoms. Most metals' empty p shells aren't projected on, so their neighbours' counts and shares take in part of that weight.", "These states are calculated without spin–orbit coupling, which would split Au 5d.", "The remaining notes are on the crystal's structure and ground state.", "In a crystal of molecules, the gap in r²SCAN+rVV10 was typically 35 to 45% narrower than by G₀W₀ in our tests.", "With spin–orbit coupling a gap in r²SCAN+rVV10 is usually too narrow, so it needn't be nearer the real one than the gap without."], "caution": "Some of these results are doubtful; see the notes after them.", "values": {"filled_shells": {"N 2p": {"electrons_per_atom": 3.2, "centre_eV": -5.44, "lower_mark_eV": -10.7, "upper_mark_eV": -1.5}, "H 1s": {"electrons_per_atom": 0.7, "centre_eV": -5.01, "lower_mark_eV": -9.4, "upper_mark_eV": -2.0}, "Au 5d": {"electrons_per_atom": 9.5, "centre_eV": -1.85, "lower_mark_eV": -4.1, "upper_mark_eV": -0.5}, "C 2p": {"electrons_per_atom": 2.9, "centre_eV": -4.48, "lower_mark_eV": -8.9, "upper_mark_eV": -1.0}, "O 2p": {"electrons_per_atom": 4.8, "centre_eV": -3.56, "lower_mark_eV": -8.0, "upper_mark_eV": -0.7}, "Cl 3p": {"electrons_per_atom": 5.6, "centre_eV": -1.44, "lower_mark_eV": -3.3, "upper_mark_eV": -0.3}}, "shares_within_0.3_eV_of_the_valence_band_top_percent": {"C 2p": 48, "Au 5d": 19, "Cl 3p": 16, "N 2p": 4, "H 1s": 1, "the rest": 10}, "shares_within_0.3_eV_of_the_conduction_band_bottom_percent": {"C 2p": 41, "N 2p": 31, "H 1s": 5, "Au 5d": 3, "Cl 3p": 1, "the rest": 19}, "shares_of_the_highest_filled_state_percent": {"C 2p": 53, "Au 5d": 22, "Cl 3p": 6, "H 1s": 1, "N 2p": 1, "the rest": 17}, "shares_of_the_lowest_empty_state_percent": {"C 2p": 41, "N 2p": 32, "H 1s": 6, "Au 5d": 3, "Cl 3p": 1, "the rest": 18}}, "structure": {"cell": {"a": 6.881, "b": 10.792, "c": 11.099, "alpha": 116.12, "beta": 97.17, "gamma": 90.01}, "sites": [["N", "2i", 0.0234, 0.2859, 0.2489], ["N", "2i", 0.1952, 0.3605, 0.3182], ["N", "2i", 0.2255, 0.1394, 0.2545], ["H", "2i", 0.0468, 0.4775, 0.1633], ["H", "2i", 0.0502, 0.6775, 0.9746], ["H", "2i", 0.0765, 0.4553, 0.6021], ["H", "2i", 0.1816, 0.3208, 0.7339], ["H", "2i", 0.2004, 0.8215, 0.5954], ["H", "2i", 0.2063, 0.4678, 0.9822], ["H", "2i", 0.2133, 0.6584, 0.3564], ["H", "2i", 0.2402, 0.5211, 0.4819], ["H", "2i", 0.2316, 0.0745, 0.6684], ["H", "2i", 0.2562, 0.7468, 0.1889], ["H", "2i", 0.2621, 0.7241, 0.8338], ["H", "2i", 0.2652, 0.9344, 0.1303], ["H", "2i", 0.2796, 0.1623, 0.503], ["H", "2i", 0.3807, 0.5815, 0.9723], ["H", "2i", 0.4152, 0.3763, 0.6035], ["H", "2i", 0.4252, 0.3384, 0.8107], ["H", "2i", 0.4691, 0.2908, 0.3633], ["H", "2i", 0.4734, 0.0302, 0.2408], ["H", "2i", 0.4962, 0.5305, 0.7488], ["Au", "2i", 0.16, 0.006, 0.893], ["C", "2i", 0.0365, 0.15, 0.2079], ["C", "2i", 0.0872, 0.5903, 0.8836], ["C", "2i", 0.1414, 0.6444, 0.7851], ["C", "2i", 0.2025, 0.5301, 0.6572], ["C", "2i", 0.2211, 0.8609, 0.5231], ["C", "2i", 0.2276, 0.7689, 0.3883], ["C", "2i", 0.2389, 0.0024, 0.5635], ["C", "2i", 0.2518, 0.8183, 0.2943], ["C", "2i", 0.2517, 0.5107, 0.9166], ["C", "2i", 0.2651, 0.0517, 0.4701], ["C", "2i", 0.2726, 0.9601, 0.335], ["C", "2i", 0.3154, 0.0108, 0.2341], ["C", "2i", 0.3161, 0.2676, 0.3191], ["C", "2i", 0.3078, 0.3955, 0.787], ["C", "2i", 0.3697, 0.4563, 0.696], ["O", "2i", 0.2564, 0.5925, 0.5757], ["Cl", "2i", 0.38, 0.1942, 0.0016]], "relaxed_in": "r²SCAN+rVV10", "starting_structure": "a measured one from the Crystallography Open Database"}, "ground_state": {"method": "r²SCAN+rVV10", "program": "our DFT code", "energy_above_hull_meV_per_atom": 184, "magnetic_order": "none"}, "notes_on_the_results": {"notes": ["What a shell has below the lowest energy that is counted, as in the 2s bands of N, O and F, is left out, so its count can be short. That limit may run through a band here, so the marks and centres of N 2p may depend on it."]}, "run_times": {"this_property": ["Our DFT code, r²SCAN+rVV10 single point with density of states (80 atoms, 36 k-points, 288-point k-mesh for the density of states): 3.8 min on 16 vCPUs (Intel Xeon)."]}}